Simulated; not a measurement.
{"formula": "LaPd6Pt6", "space_group": "Immm", "property": "optical response and colour of a metal", "method": {"name": "r²SCAN", "program": "dft", "known_error": "In our tests on 21 metals, its reflectance near 633 nm missed the measured one by 4 percentage points in the median, but by 19 to 28 in copper, TiN and AuAl₂, and in an earlier test by 38 in VN."}, "notes": ["The spectrum is that of independent particles, without local fields or spin–orbit coupling. The free electrons' damping isn't calculated, but taken as 0.1 eV. The transitions between bands are smeared by 0.1 eV, and their lifetimes, which would smooth peaks and dips, are left out.", "A reflectance is a flat surface's at normal incidence, and the colour is that of its mirror reflection in daylight. They and ε are means over polarisations. The film is free-standing and has that mean ε, and the sunlight is AM1.5G. The sphere is far smaller than the wavelength, and a value for a range is a mean over photon energy.", "r²SCAN misplaces the f levels of La, so the transitions from or to them are unreliable.", "The lowest plasmon is taken as the first energy at which ε₁ rises through zero with an ε₂ under 2, or under 5 if that zero is sharp. The strongest peak of energy loss can lie far higher. Over 8 eV ε₁ often grazes zero, so the plasmon can be many eV wide, and another zero could have counted. Its energy hasn't been tested against measurement."], "values": {"unscreened_plasma_energy_of_free_electrons_eV": 3.72, "least_unscreened_plasma_energy_over_polarisations_eV": 3.36, "polarisation_of_plasmon_and_onset": "along a", "lowest_plasmon_eV": 23.16, "interband_onset_eV": null, "reflectance_percent": {"450 nm": 58, "550 nm": 61, "633 nm": 64, "650 nm": 65}, "permittivity_at_633_nm": {"ε1": -9.4, "ε2": 20}, "interband_ε2": {"0.5 eV": 132, "0.75 eV": 79, "1 eV": 53, "1.25 eV": 37, "1.5 eV": 27, "2 eV": 19, "3 eV": 13, "5 eV": 5.4}, "plasmonic_quality_−ε1/ε2_at_633_nm": 0.47, "colour_CIELAB": {"L*": 82, "a*": 2, "b*": 3, "C*": 3}, "sunlight_absorbed_by_an_opaque_piece_percent": 31, "daylight_through_a_10_nm_film_percent": 23, "width_of_hyperbolic_range_eV": 0.0, "absorption_of_a_small_sphere_in_water_um2_per_um3": {"400 to 700 nm": 16, "700 to 1350 nm": 3.6}, "mean_interband_ε2_from_800_to_2500_nm": 59}, "structure": {"cell": {"a": 5.311, "b": 9.032, "c": 9.128}, "sites": [["La", "2a", 0, 0, 0], ["Pd", "4g", 0, 0.3474, 0], ["Pd", "4i", 0, 0, 0.3489], ["Pd", "4j", 0.5, 0, 0.2058], ["Pt", "4h", 0, 0.2711, 0.5], ["Pt", "8k", 0.25, 0.25, 0.25]], "relaxed_in": "r²SCAN", "starting_structure": "a calculated one from the Alexandria database"}, "ground_state": {"method": "r²SCAN", "program": "dft", "energy_above_hull_meV_per_atom": 34, "magnetic_order": "none"}, "notes_on_the_results": {"notes": ["The free electrons' plasma energy is 3.72 eV (4.2 along a, 3.4 along b and 3.5 along c). The plasmon is given for light polarised along a, where the crystal conducts best. That polarisation's ε₁ first rises through zero at 7.95 eV, but with an ε₂ of 2.3 that is too damped to count as a plasmon. With such a loss a zero counts only if its width is under a fifth of its energy, and this one's width is 3.38 eV. The lowest zero that is sharp, or has little loss, is the plasmon at 23.16 eV.", "For light polarised along a, the ε₂ of the transitions between bands is already over 1 at 0.3 eV, the lowest energy that is looked at, so no onset is given. A clear window, in which it stays under 1 just above the plasmon, is looked for only where the plasmon lies under 5 eV.", "At 633 nm, depending on the polarisation, it reflects 61% along a, 64% along b and 67% along c, a contrast of 6 points.", "The absorption of a small sphere of it in water has no strong, clear peak between 0.5 and 5 eV, but rises to 99 μm² per μm³ by 5 eV. The sphere's plasmon needs ε₁ near −3.5 and a small ε₂.", "From 7.03 eV to 7.95 eV, ε₁ is negative for one polarisation and positive for another. But to count as hyperbolic it has to be larger in size than ε₂ in both, and no such range is 0.05 eV wide. Within that stretch it comes nearest at 7.76 eV, where ε is −0.17 + 2.3i along a, 0.19 + 2.6i along b and 0.10 + 2.7i along c."]}, "run_times": {"this_property": ["r²SCAN single point with independent-particle optics (13 atoms, 288 k-points, 144-point k-mesh for the optics, 254 bands, k·p interpolation between the k-points): 3.7 min on 4 vCPUs (AMD EPYC)."]}}